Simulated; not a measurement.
{"property": "segregation of a dopant, solute or vacancy to a planar fault", "host": "Ag", "host_structure": "fcc", "fault": "coherent twin boundary on (1 1 1)", "guest": "Os on a site of Ag", "series": ["Guests on sites of Ag at the coherent twin boundary on (1 1 1) in fcc Ag"], "definition": "A segregation energy is that of the cell with the guest at a site, less that with it at the reference, 7.1 Å from the fault's middle. A negative one means that the fault binds the guest.", "method": "r²SCAN, with plane waves and PAW, in a fixed periodic cell of 168 sites, in which the faults lie 17 Å apart and the guest 10.1 Å from its images. The learned potential PET-MAD, which knows no charge, relaxed 12 starts, with the guest or its neighbours pushed off each site. r²SCAN relaxed every atom, from each ideal site, keeping each start's symmetry. The plane waves faded out smoothly about a cutoff of 540 eV, with Gaussian smearing of 0.2 eV, and energies are taken to zero width. It was relaxed on 4×4×1 k-points, and its energy is on 6×6×2. The DFT code's search for lower electronic states ran on each final structure, on the coarser mesh, and included magnetic ones. PBEsol and RPBE repeated the main sites as single points on r²SCAN's structures, at 330 and 330 eV. The structures were scaled by 0.988 for PBEsol and 1.026 for RPBE, which brings the pure host to that functional's own volume. There is no spin–orbit coupling, and no vibration or temperature. Neighbours are listed out to 3.54 Å, or to 1.22 times the nearest one's distance if that is more. The ideal sites, and any forms of the potential's, were relaxed both from a moment of 2 μB on the guest and from none.", "known_errors": "No segregation energy has been checked directly. The changes that they imply in an intrinsic fault's energy missed their check against four measured alloys of Cu and Ag, with 5 to 10% of solute: all fell, as measured, but the median error was 75% (8 mJ/m²), and the three of Cu fell too far. Wider or longer cells, or denser k-meshes, moved the energies of ten substitutional solutes in nonmagnetic elemental metals by 0.005 eV (5%) on average, and at most by 0.02. Larger cells weren't tried in compounds. A search with three times the starts and no symmetry changed one of 13 cases drawn at random, none of them an interstitial, by over 0.01 eV. That was Ni in TiN, by 0.06, which can leave its site in several directions. A metal's expansion is an estimate, corrected by the finer mesh's stress and a guessed stiffness, and can differ by 0.05 Å from its relaxed structure's.", "doubts": ["Some of these results are doubtful; see the notes after them."], "segregation_energy_on_the_site_nearest_the_fault's_middle_eV": {"r2SCAN": 0.05, "PBEsol": 0.064, "RPBE": 0.031}, "agreement": "The methods agree on the sign. They span 0.033, or 68% of their mean size.", "lowest_site_near_the_fault": {"height_ang": -2.37, "segregation_energy_eV": {"r2SCAN": 0.024, "PBEsol": 0.033, "RPBE": 0.022}}, "sites": [{"height_ang": 0.0, "segregation_energy_eV": {"r2SCAN": 0.05, "PBEsol": 0.064, "RPBE": 0.031}, "r2SCAN": {"without_the_guest": {"stacking": "hexagonal", "neighbours_ang": "12 Ag at 2.905", "bader_charge_e": 0.0}, "neighbours_ang": "12 Ag at 2.862", "move_off_the_site_ang": 0.0, "bader_charge_e": -0.23, "segregation_on_the_coarser_mesh_eV": 0.022}}, {"height_ang": -2.37, "segregation_energy_eV": {"r2SCAN": 0.024, "PBEsol": 0.033, "RPBE": 0.022}, "r2SCAN": {"without_the_guest": {"stacking": "cubic", "neighbours_ang": "12 Ag at 2.904", "bader_charge_e": 0.0}, "neighbours_ang": "3 Ag at 2.860, 9 Ag at 2.867", "move_off_the_site_ang": 0.0, "bader_charge_e": -0.2, "moment_muB": 0.95, "segregation_on_the_coarser_mesh_eV": 0.02}}, {"height_ang": -4.75, "segregation_energy_eV": {"r2SCAN": 0.001}, "r2SCAN": {"without_the_guest": {"stacking": "cubic", "neighbours_ang": "12 Ag at 2.903", "bader_charge_e": 0.0}, "neighbours_ang": "6 Ag at 2.861, 6 Ag at 2.866", "move_off_the_site_ang": 0.0, "bader_charge_e": -0.21, "moment_muB": 0.86, "segregation_on_the_coarser_mesh_eV": 0.003}}, {"height_ang": -7.12, "role": "the reference", "stands_at_eV": 0.0, "r2SCAN": {"without_the_guest": {"stacking": "cubic", "neighbours_ang": "12 Ag at 2.903", "bader_charge_e": 0.0}, "neighbours_ang": "6 Ag at 2.861, 6 Ag at 2.867", "move_off_the_site_ang": 0.0, "bader_charge_e": -0.21, "moment_muB": 0.87}}], "change_in_the_fault's_energy_for_each_percent_of_those_sites_mJ_per_m2": {"about": "It's an estimate for dilute guests spread at random, with no segregation. One part sums the energies on the 3 atomic planes of Ag nearest the fault, and is uncertain by about 0.3, from the reference alone. The other is from the clean fault's energies in the DFT code under biaxial strains of ±2%, as each per cent changes the lattice by −0.085%, taken as alike along all axes.", "r2SCAN": 2.1, "its_parts": {"from_the_sites": 2.1, "from_the_lattice": -0.1}}, "relaxation_volume_at_the_reference_from_the_cell's_pressure_r2SCAN_ang3": -4.4, "clean_fault_r2SCAN": {"energy_mJ_per_m2": 9.2, "expansion_along_the_normal_ang": 0.01, "volume_for_each_site_ang3": 17.31}, "perfect_crystal_r2SCAN": {"space_group": "Fm-3m (225)", "unstrained_cell_to_which_the_indices_refer": {"a_ang": 4.105, "b_ang": 4.105, "c_ang": 4.105, "alpha": 90.0, "beta": 90.0, "gamma": 90.0}, "bulk_modulus_at_fixed_shape_and_sites_GPa": 103}, "structures_r2SCAN": {"about": "The atoms are those nearest the guest, in Å from it, with z along the fault's normal.", "cell_ang": [[8.708, -5.028, 0.0], [0.0, 10.055, 0.0], [0.0, 0.0, 33.204]], "at_a_height_of_0.0_ang": ["Os 0.000 0.000 0.000", "Ag 1.430 0.826 -2.336", "Ag 1.430 0.826 2.336", "Ag 0.000 -1.651 -2.336", "Ag 0.000 -1.651 2.336", "Ag -1.430 0.826 -2.336", "Ag -1.430 0.826 2.336", "Ag 1.431 2.480 0.000", "Ag 2.863 -0.001 0.000", "Ag -1.432 -2.479 0.000", "Ag 1.432 -2.479 0.000", "Ag -2.863 -0.001 0.000", "Ag -1.431 2.480 0.000", "Ag -2.916 -1.683 -2.374", "Ag -2.916 -1.683 2.374", "Ag 2.916 -1.683 -2.374", "Ag 2.916 -1.683 2.374", "Ag 0.000 3.367 -2.374", "Ag 0.000 3.367 2.374", "Ag -1.452 -0.838 -4.728", "Ag -1.452 -0.838 4.728", "Ag 1.452 -0.838 -4.728", "Ag 1.452 -0.838 4.728", "Ag 0.000 1.676 -4.728", "Ag 0.000 1.676 4.728", "Ag 2.895 3.350 -2.364", "Ag 2.895 3.350 2.364", "Ag 4.348 0.833 -2.364", "Ag 4.348 0.833 2.364", "Ag -1.453 -4.182 -2.364"], "at_the_reference": ["Os 0.000 0.000 0.000", "Ag 1.432 0.827 -2.334", "Ag -1.432 -0.827 2.334", "Ag 1.432 -0.827 2.334", "Ag 0.000 -1.654 -2.334", "Ag 0.000 1.654 2.334", "Ag -1.432 0.827 -2.334", "Ag 1.433 2.482 0.000", "Ag 2.867 0.000 0.000", "Ag -1.433 -2.482 0.000", "Ag 1.433 -2.482 0.000", "Ag -2.867 0.000 0.000", "Ag -1.433 2.482 0.000", "Ag 2.916 1.684 2.371", "Ag -2.916 -1.684 -2.371", "Ag 0.000 -3.367 2.371", "Ag 2.916 -1.684 -2.371", "Ag -2.916 1.684 2.371", "Ag 0.000 3.367 -2.371", "Ag 1.452 0.838 4.724", "Ag -1.452 -0.838 -4.724", "Ag 0.000 -1.677 4.724", "Ag 1.452 -0.838 -4.724", "Ag -1.452 0.838 4.724", "Ag 0.000 1.676 -4.724", "Ag -4.349 -0.832 2.361", "Ag 2.895 3.350 -2.361", "Ag -2.895 -3.350 2.361", "Ag 4.349 0.832 -2.361", "Ag -1.454 -4.182 -2.361"]}, "notes_on_the_results": {"doubts": ["In PBEsol the largest moments at the main sites are 0, 0 and 0 μB, unlike r²SCAN's, so its energies are of another magnetic state.", "In RPBE the largest moments at the main sites are 0, 0 and 0 μB, unlike r²SCAN's, so its energies are of another magnetic state."]}, "run_times": ["r²SCAN relaxation of the perfect crystal, in the DFT code (1 atoms): 11 s on 8 vCPUs (AMD EPYC).", "r²SCAN relaxation of a fault, with single points of it and of the perfect crystal, in the DFT code (14 atoms): 282 s on 16 vCPUs (AMD EPYC).", "a search of a guest's sites and forms on the learned potential PET-MAD (168 atoms): 39 s on 16 vCPUs (Intel Xeon).", "r²SCAN runs of the wide cell without a guest, in the DFT code, 2 runs (168 atoms): 128 to 309 s each on 16 vCPUs (AMD EPYC, AMD EPYC 9755).", "r²SCAN relaxation and single point of a guest at one site, in the DFT code, 7 runs (168 atoms): 84 to 278 s each on one H100.", "r²SCAN relaxation and single point of a guest at one site, in the DFT code (168 atoms): 4,205 s on 32 vCPUs (AMD EPYC).", "PBEsol search for the perfect crystal's volume, in the DFT code (1 atoms): 5 s on 8 vCPUs (AMD EPYC).", "PBEsol single points on r²SCAN's structures, in the DFT code, 2 runs (168 atoms): 26 to 27 s each on one H100.", "PBEsol single points on r²SCAN's structures, in the DFT code (168 atoms): 644 s on 16 vCPUs (AMD EPYC 9755).", "RPBE search for the perfect crystal's volume, in the DFT code (1 atoms): 6 s on 8 vCPUs (AMD EPYC).", "RPBE single points on r²SCAN's structures, in the DFT code (168 atoms): 40 s on one H100.", "RPBE single points on r²SCAN's structures, in the DFT code, 2 runs (168 atoms): 847 to 2,038 s each on 16 vCPUs (AMD EPYC 9755)."]}